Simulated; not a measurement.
{"formula": "Ca2ScInO5", "space_group": "Cmc2_1", "property": "effective masses", "method": {"name": "r²SCAN without spin–orbit coupling or phonons, as the bare bands' conductivity masses, averaged over each edge's carriers at 300 K", "program": "The DFT code and BoltzTraP2 26.3.1", "known_error": "In our tests against HSE06 with spin–orbit coupling, r²SCAN's mean masses were 8% off for the electrons of 12 semiconductors and 13% off for the holes of nine, which were mostly too light."}, "notes": ["A carrier's mass is the harmonic mean over directions.", "The distance to the next band is the least at one k-point, among the states within 0.1 eV of the edge.", "Coordinates of k are in the reciprocal axes of the conventional cell.", "The remaining notes are on the crystal's structure and ground state.", "The gap in r²SCAN is typically 20 to 30% too narrow, by our tests."], "values": {"electron_mass_mₑ": 0.42, "electron_masses_by_direction_mₑ": {"along a": 0.35, "along b": 0.42, "along c": 0.51}, "electron_density_of_states_mass_mₑ": 0.42, "effective_density_of_conduction_states_at_300_K_per_cm3": 6.7e+18, "conduction_bottom_at": "Γ", "distance_to_the_next_conduction_band_eV": 0.9, "hole_mass_mₑ": 2.5, "hole_masses_by_direction_mₑ": {"along c": 1.1, "along a": 3.8, "along b": 46}, "hole_density_of_states_mass_mₑ": 7.3, "effective_density_of_valence_states_at_300_K_per_cm3": 4.9e+20, "valence_top_at": "near k = (0.27, 0, 0)", "distance_to_the_next_valence_band_eV": 0.14}, "structure": {"cell": {"a": 3.357, "b": 13.071, "c": 11.051}, "sites": [["Ca", "4a", 0, 0.0868, 0], ["Ca", "4a", 0, 0.1494, 0.4036], ["Sc", "4a", 0, 0.4632, 0.2192], ["In", "4a", 0, 0.2352, 0.6558], ["O", "4a", 0, 0.0686, 0.6255], ["O", "4a", 0, 0.2647, 0.0158], ["O", "4a", 0, 0.2973, 0.2769], ["O", "4a", 0, 0.3941, 0.6491], ["O", "4a", 0, 0.4888, 0.8898]], "relaxed_in": "r²SCAN", "starting_structure": "a calculated one from the Alexandria database"}, "ground_state": {"method": "r²SCAN", "program": "dft", "energy_above_hull_meV_per_atom": 105, "magnetic_order": "none"}, "run_times": {"this_property": ["r²SCAN single point with band energies, 6 runs (18 atoms, 48 k-points): from 12 s (bands at 54 k-points) to 68 s (bands at 283 k-points) on 16 vCPUs (AMD EPYC), summing to 3.2 min.", "r²SCAN single point with band energies (18 atoms, 48 k-points, bands at 1 k-point): 15 s on 4 vCPUs (AMD EPYC).", "BoltzTraP2, band interpolation and Boltzmann transport (18 atoms, 6 bands, 705 irreducible k-points): 28 s on 4 vCPUs (AMD EPYC).", "Together these used 55 vCPU-minutes."]}}